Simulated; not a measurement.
{"formula": "Nd3BeCrS7", "space_group": "P6_3", "property": "lattice thermal conductivity", "of": {"temperature_K": 600}, "method": {"name": "the phonons' Boltzmann equation with three-phonon, four-phonon and isotope scattering but none by spins, and wave-like tunnelling between branches, on forces from r²SCAN", "program": "Our DFT code, phono3py 4.13 and FourPhonon 1.3, with our own scripts for the force constants", "known_error": "In our test of r²SCAN near 300 K on 44 crystals that are bonded in three dimensions, it lay typically 13% above single crystals' measured values and 50% above polycrystals', and one in ten was off by a factor of 2. None of those was a metal or a magnet, or held hydrogen."}, "notes": ["The crystal is taken as perfectly ordered, and any mixing of its elements on one kind of site, as in a solid solution, would usually lower the conductivity, and greatly if their masses differ widely.", "The conductivity is a mean over directions, for the perfect lattice as it is at 0 K, whether or not that survives to this temperature.", "The force constants were fitted to the forces in 58 randomly displaced supercells, with Born charges found by perturbation theory in our DFT code with PBEsol+U, on the crystal as relaxed in that, with a U of 2.8 eV on Cr.", "The forces are those of the antiferromagnetic state that was calculated, at 0 K. Heat that the spins carry is left out, and so is their scattering of phonons. That scattering would lower the lattice's part, above all where the spins are disordered. In our test at 300 K, MnF₂, MnO and MnTe, and NiO and Fe₂O₃ with a U, came out at 0.7 to 1.4 times their measured conductivities, but Cr₂O₃ at 3.4 times.", "The strongest bonds set the cubic forces' share, which says little of a loosely held atom.", "The carriers' medians are weighted by the heat that each mode carries, and that of the free path needn't be the product of the other two. These medians follow whichever modes still carry the heat, so more scattering can raise them.", "Branches are counted from the lowest at each wavevector.", "The phonons' mesh has 225 wavevectors, and a listed mode's share of the heat is that of all its equivalent wavevectors together. The modes nearest Γ also stand for the longer waves that the mesh misses, so their shares, and those of the lowest frequencies, depend on the mesh.", "Tunnelling between branches is in the conductivity, and is left out of the shares of the heat and of the medians.", "The 4f levels of Nd, which scatter phonons and hold heat in a real crystal, are left out.", "An element's sites are numbered in the order in which the structure lists them.", "The heat capacity and the diffusivity too are the vibrations' alone.", "Wavevectors q are in the reciprocal axes of the conventional cell.", "Our tests of these vibrations against measurement had no crystal with a partly filled 4f shell in the core.", "The remaining notes are on the crystal's structure and ground state.", "Nd is calculated as trivalent, with its 4f electrons held in the core, so their moment and levels are left out. Its PAW file is pslibrary's, regenerated with an added f projector that was set by agreement with VASP.", "r²SCAN can choose the wrong magnetic order, or give one to a crystal that really has none."], "caution": "The crystal's structure or ground state is in some doubt; see the notes after the results.", "values": {"conductivity_W_per_m_K": 1.4, "conductivity_by_axis_W_per_m_K": {"a": 1.0, "b": 1.0, "c": 2.0}, "isotopically_pure_conductivity_W_per_m_K": 1.4, "conductivity_in_100_nm_grains_W_per_m_K": 1.1, "conductivity_by_axis_within_one_100_nm_grain_W_per_m_K": {"a": 0.83, "b": 0.83, "c": 1.6}, "frequency_below_which_heat_is_carried_in_100_nm_grains_cm-1": {"50%": 46, "90%": 173}, "percent_of_heat_by_the_lowest_three_branches_in_100_nm_grains": 65, "lattice_thermal_diffusivity_mm2_per_s": 0.73, "isochoric_heat_capacity_MJ_per_m3_K": 1.87, "heat_carriers": {"median_free_path_nm": 25, "median_speed_km_per_s": 2.4, "median_lifetime_ps": 7.9, "percent_of_heat_capacity_that_carries_half_the_heat": 0.39}, "frequency_below_which_heat_is_carried_cm-1": {"50%": 39, "90%": 154}, "percent_of_heat_by_frequency_cm-1": {"0 to 40": 51, "40 to 60": 23, "60 to 80": 5, "80 to 100": 3, "100 to 120": 3, "120 to 140": 3, "140 to 160": 2, "160 to 180": 2, "180 to 200": 2, "over 200": 5}, "percent_of_heat_by_branch": {"1": 25, "2": 24, "3": 25, "4": 1, "5": 1, "6": 1, "7 to 72": 23}, "modes_that_carry_the_most_heat": [{"branch": 3, "at": "q = (0, 0, 1/9)", "equivalent_wavevectors": 2, "frequency_cm-1": 29, "speed_km_per_s": 4.6, "lifetime_ps": 42, "percent_of_heat": 9.1}, {"branch": 3, "at": "q = (1/5, 0, 1/9)", "equivalent_wavevectors": 12, "frequency_cm-1": 46, "speed_km_per_s": 3.8, "lifetime_ps": 7.9, "percent_of_heat": 7.0}, {"branch": 1, "at": "q = (1/5, 0, 1/9)", "equivalent_wavevectors": 12, "frequency_cm-1": 25, "speed_km_per_s": 2.4, "lifetime_ps": 18, "percent_of_heat": 6.1}, {"branch": 3, "at": "q = (1/5, 0, 0)", "equivalent_wavevectors": 6, "frequency_cm-1": 36, "speed_km_per_s": 3.9, "lifetime_ps": 10, "percent_of_heat": 5.8}, {"branch": 1, "at": "q = (1/5, 0, 0)", "equivalent_wavevectors": 6, "frequency_cm-1": 22, "speed_km_per_s": 2.6, "lifetime_ps": 23, "percent_of_heat": 5.8}, {"branch": 2, "at": "q = (1/5, 0, 1/9)", "equivalent_wavevectors": 12, "frequency_cm-1": 28, "speed_km_per_s": 2.6, "lifetime_ps": 14, "percent_of_heat": 5.7}, {"branch": 2, "at": "q = (1/5, 0, 0)", "equivalent_wavevectors": 6, "frequency_cm-1": 23, "speed_km_per_s": 2.8, "lifetime_ps": 17, "percent_of_heat": 5.0}, {"branch": 1, "at": "q = (1/5, 0, 2/9)", "equivalent_wavevectors": 12, "frequency_cm-1": 37, "speed_km_per_s": 2.4, "lifetime_ps": 8.4, "percent_of_heat": 2.3}], "heat_capacity_weighted_anharmonic_linewidth_percent_of_frequency": 3.4, "cubic_forces_at_classical_thermal_displacements_percent_of_harmonic": 25, "four_phonon_percent_of_heat_carrying_phonons_scattering": 7, "tunnelling_percent_of_conductivity": 19}, "structure": {"cell": {"a": 9.897, "c": 6.065}, "sites": [["Nd", "6c", 0.1518, 0.3926, 0], ["Be", "2b", "1/3", "2/3", 0.4134], ["Cr", "2a", 0, 0, 0.3169], ["S", "2b", "1/3", "2/3", 0.76], ["S", "6c", 0.0873, 0.22, 0.5725], ["S", "6c", 0.1056, 0.5823, 0.2858]], "relaxed_in": "r²SCAN", "starting_structure": "a calculated one from the Materials Project"}, "ground_state": {"method": "r²SCAN", "program": "our DFT code", "energy_above_hull_meV_per_atom": 32, "magnetic_order_without_4f_moments": "antiferromagnetic"}, "notes_on_the_results": {"notes": ["The conductivity would be 7% higher without four-phonon scattering, and unchanged in the relaxation-time approximation.", "Our own correction for the longest sound waves, which phono3py's mesh samples poorly, gives 15% of the conductivity.", "The grains' walls are taken to scatter every phonon. The conductivity in grains includes 0.26 W/(m K) of tunnelling, which was calculated again with the walls' scattering added to the modes' widths. The values by axis within one grain include tunnelling.", "Tunnelling isn't calculated again for the mean values without four-phonon scattering and with one isotope of each element, but is held at 0.26 W/(m K).", "By the fitted force constants, the lowest optical mode at Γ is 55 cm⁻¹, moving the atoms mostly perpendicular to c, with 84% of its kinetic energy on Nd and 14% on S; and the lowest mode of the waves that double the cell, at M, is 43 cm⁻¹, moving the atoms mostly perpendicular to c, with 78% of its kinetic energy on Nd and 20% on S (12% on S3). A mode can be low because its atoms are heavy, so these shares needn't show which atom is held most loosely.", "A separate calculation of its harmonic spectrum, by frozen waves, found no imaginary mode at its own wavevectors.", "The remaining notes are on the crystal's structure and ground state.", "Without a U, the gap in r²SCAN of a compound with moments on an open d shell can be several times too narrow."]}, "run_times": {"this_property": ["Drawing of randomly displaced supercells: 2 s on 4 vCPUs (AMD EPYC).", "Our DFT code, r²SCAN single point, 62 runs (spin-polarised): from 19 s (72 atoms, 3 k-points) to 2.7 min (120 atoms, 12 k-points) on 16 vCPUs, summing to 46 min.", "Our DFT code, PBEsol+U single point (24 atoms, 36 k-points, spin-polarised): 63 s on 4 vCPUs (AMD EPYC).", "Our DFT code, PBEsol+U single point (24 atoms, 96 k-points, spin-polarised): 37 s on 16 vCPUs (AMD EPYC).", "Our DFT code, PBEsol+U relaxation (24 atoms, 36 k-points, spin-polarised, 8 steps): 2.1 min on 16 vCPUs (AMD EPYC).", "Our DFT code, PBEsol+U single point with band energies, 3 runs (24 atoms, 96 k-points, spin-polarised): from 36 s (bands at 4 k-points) to 60 s (bands at 59 k-points) on 16 vCPUs (AMD EPYC), summing to 2.3 min.", "Our DFT code, PBEsol+U DFPT permittivity and Born charges with their ground state (24 atoms, 80 k-points, 288-point k-mesh for the field's response in a reduced basis, spin-polarised): 7.6 min on 32 vCPUs (Intel Xeon).", "phono3py and FourPhonon, phonon Boltzmann transport with three-phonon scattering and randomly sampled four-phonon processes, after a fit of force constants to given forces (24 atoms, 225 three-phonon q-points): 2.7 min on 16 vCPUs (AMD EPYC).", "Together these used 18 vCPU-hours."]}}